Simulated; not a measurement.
{"formula": "SrCuO2", "space_group": "P4/mmm", "property": "infrared spectrum", "method": {"name": "PBEsol+U (U = 7 eV on Cu), from the harmonic vibrations at Γ and the Born charges", "program": "dft", "known_error": "In our tests of r²SCAN on 200 measured infrared and Raman lines of 41 crystals, half of the frequencies were within 1.6% and nine in ten within 7%, soft ones worst, but no intensity was compared with a measurement; none of those tests was on a magnet or was in PBEsol+U."}, "notes": ["By symmetry, the optical modes are 2A2u + 3Eu, seen in infrared spectra alone; and B2u, seen in neither.", "Only a few kinds of bond are examined in naming a mode's motion, so it may also stretch others.", "The lines are at their harmonic, transverse frequencies. Stability away from Γ wasn't calculated. Intensities are areas, averaged over directions and for a mole of the formula as it's written. A relative one has the largest as 100, and is null where symmetry forbids the line. Brackets give the direction of the field that is absorbed. Only the main shares of the kinetic energy are given.", "The remaining notes are on the crystal's structure and ground state.", "r²SCAN can choose the wrong magnetic order, or give one to a crystal that really has none."], "caution": "Some of these results are doubtful; see the notes after them.", "structure": {"cell": {"a": 3.91, "c": 3.444}, "sites": [["Sr", "1a", 0, 0, 0], ["Cu", "1d", 0.5, 0.5, 0.5], ["O", "2e", 0, 0.5, 0.5]], "relaxed_in": "r²SCAN", "starting_structure": "a guess, made by putting other elements into another crystal's structure, and relaxing or resizing it with learned potentials"}, "values": {"infrared_active_lines": 5, "strongest_line_cm-1": null}, "ground_state": {"method": "r²SCAN", "program": "dft", "energy_above_hull_meV_per_atom": 9, "magnetic_order": "antiferromagnetic"}, "notes_on_the_results": {"notes": ["In r²SCAN the gap is under 0.3 eV, so the crystal was relaxed again in PBEsol+U, with a U of 7 eV on Cu. These results are for that crystal, and the structure that is given is the one from which it began. The new cell is 0.9% smaller, and its gap on the k-mesh is 0.14 eV. In PBEsol+U the gap is only 0.12 eV, under the 0.3 eV that we ask of an infrared spectrum. So the spectrum's numbers are only as calculated, and none but the number of lines counts as a value.", "The Born charges, as means over directions and each element's atoms, are 2.47 for Sr, 2.01 for Cu and −2.24 for O. A line's dipole needn't follow from the mean Born charges, since their principal values run from 0.23 to 2.91 for Cu and from −3.58 to −1.56 for O.", "The remaining notes are on the crystal's structure and ground state.", "The crystal's relaxation began in space group C2/m with 8 atoms in the primitive cell, and ended within 0.03 Å of the higher symmetry of space group P4/mmm.", "The crystal lies 9 meV per atom above another structure of this formula, one from the Materials Project in space group Cmcm.", "Without a U, the gap in r²SCAN of a compound with moments on an open d shell can be several times too narrow."]}, "run_times": {"this_property": ["PBEsol+U single point, 7 runs (spin-polarised): from 6 s (16 atoms, 48 k-points) to 18 s (16 atoms, 256 k-points) on 4 vCPUs, summing to 78 s.", "PBEsol+U search for the lowest filling of the orbitals, 2 runs (16 atoms, 3×3×3 k-mesh, spin-polarised, light settings): 5 to 8 s each on 4 vCPUs.", "PBEsol+U relaxation (16 atoms, 96 k-points, spin-polarised, 6 steps): 10 s on 16 vCPUs (AMD EPYC).", "PBEsol+U single point with band energies, 2 runs (8 atoms, 7×7×7 k-mesh, spin-polarised): 13 s (bands at 46 k-points) and 14 s (bands at 115 k-points) on 4 vCPUs.", "PBEsol+U DFPT Γ-point phonons, permittivity and Born charges with their ground state (8 atoms, 7×7×7 k-mesh, 11×11×11 k-mesh for the density and further k-points of its own for the field's response, spin-polarised): 76 s on 16 vCPUs (AMD EPYC).", "Together these used 31 vCPU-minutes."]}}